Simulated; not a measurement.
{"formula": "RbMnHP3O10", "space_group": "C2/c", "property": "dielectric response", "method": {"name": "r²SCAN+U (U = 1.7 eV on Mn) finite displacements for the vibrations and the Born charges, by forces and Berry phases, and HSE06 perturbation theory for the electronic permittivity, at 0 K, in its magnetic order", "program": "dft", "known_error": "In our tests of this method on magnetic insulators in which HSE06 gave a value, most of them with a U, the electronic permittivity was typically 5% from the measured one (12 crystals, whose mean errors reached 10%), and the static one typically 7% (15, many measured at room temperature, whose mean errors reached 21%), but no tested crystal was molecular or hydrogen-bonded."}, "notes": ["Perturbation theory here doesn't take r²SCAN with spin, so the electronic permittivity is HSE06's, on the same structure.", "The indices and the reflectance, at normal incidence, hold well below the gap and above the vibrations, and the polarisability is by Clausius and Mossotti's relation. A single permittivity is a mean over directions, and the single index and the reflectance follow from the mean electronic permittivity. The principal indices are listed lowest first, and the birefringence is their spread.", "Tensors have x along a and y in the plane of a and b, and a Born tensor is that of the atom at its site's listed position, with a row for each direction of the field. An element's sites are numbered in the structure's order.", "The listed frequencies are harmonic, at Γ and transverse, with each degenerate set given once, and a negative one is imaginary. Stability away from Γ wasn't calculated.", "The remaining notes are on the crystal's structure and ground state.", "In our tests on oxides, the gap in r²SCAN with a U missed measured ones by 0.5 eV on average, and was about as often too wide as too narrow.", "r²SCAN+U can choose the wrong magnetic order, or give one to a crystal that really has none."], "caution": "Some of these results are doubtful; see the notes after them.", "structure": {"cell": {"a": 12.243, "b": 8.357, "c": 9.127, "beta": 109.05}, "sites": [["Rb", "4e", 0, 0.0572, 0.25], ["Mn", "4c", 0.25, 0.25, 0], ["H", "4d", 0.25, 0.25, 0.5], ["P", "4e", 0, 0.6292, 0.25], ["P", "8f", 0.2067, 0.4368, 0.2942], ["O", "8f", 0.066, 0.2801, 0.892], ["O", "8f", 0.0839, 0.488, 0.6984], ["O", "8f", 0.179, 0.2995, 0.3855], ["O", "8f", 0.2168, 0.0662, 0.1047], ["O", "8f", 0.2383, 0.1122, 0.8247]], "relaxed_in": "r²SCAN+U (U = 1.7 eV on Mn)", "starting_structure": "a calculated one from the Materials Project"}, "values": {"static_permittivity": null, "electronic_permittivity": 2.57, "ionic_permittivity": null, "refractive_index": 1.6, "principal_refractive_indices": [1.547, 1.628, 1.63], "birefringence": 0.083, "reflectance_below_the_gap": 0.054, "electronic_polarisability_Å3_per_formula_unit": 18.1, "static_permittivity_tensor": null, "electronic_permittivity_tensor": [[2.4, 0, -0.03], [0, 2.66, 0], [-0.03, 0, 2.65]], "born_charges_e": [{"site": "Rb", "mean": 1.26, "tensor": [[1.41, 0, 0.13], [0, 1.35, 0], [0.08, 0, 1.03]]}, {"site": "Mn", "mean": 3.58, "tensor": [[2.74, -0.45, -0.27], [-0.28, 3.9, 0.06], [-0.06, -0.37, 4.11]]}, {"site": "H", "mean": 1.16, "tensor": [[0.45, -0.22, 0.45], [-0.61, 0.96, -1.33], [0.79, -0.81, 2.07]]}, {"site": "P1", "mean": 3.48, "tensor": [[4.04, 0, 0.52], [0, 3.31, 0], [0.73, 0, 3.1]]}, {"site": "P2", "mean": 3.92, "tensor": [[3.58, -0.54, -0.17], [-0.08, 4.2, 0.61], [-0.62, 0.44, 3.98]]}, {"site": "O1", "mean": -1.55, "tensor": [[-1.61, 0.23, -0.69], [0.26, -1.28, 0.43], [-0.64, 0.35, -1.75]]}, {"site": "O2", "mean": -1.73, "tensor": [[-2.49, -1.13, -0.31], [-0.93, -1.59, -0.01], [-0.36, -0.1, -1.12]]}, {"site": "O3", "mean": -1.69, "tensor": [[-1.07, -0.01, -0.12], [-0.08, -1.96, 0.94], [-0.07, 0.73, -2.05]]}, {"site": "O4", "mean": -1.83, "tensor": [[-1.09, -0.09, 0.01], [0.2, -2.59, 1.08], [-0.12, 1.33, -1.79]]}, {"site": "O5", "mean": -1.87, "tensor": [[-1.64, 0.49, 0.86], [0.69, -1.54, -1.11], [1.04, -0.78, -2.42]]}], "infrared_active_frequencies_cm-1": [-386, -263, 17, 72, 80, 87, 100, 106, 119, 142, 172, 180, 188, 212, 230, 242, 252, 280, 314, 342, 347, 375, 390, 404, 406, 454, 461, 478, 487, 553, 556, 578, 593, 633, 672, 722, 777, 958, 1003, 1033, 1033, 1081, 1085, 1100, 1102, 1117, 1229, 1281, 1311, 1419, 1420], "permittivity_that_each_adds": null, "other_optical_frequencies_cm-1": [26, 45, 67, 67, 87, 94, 124, 133, 167, 184, 203, 213, 246, 255, 313, 318, 339, 340, 373, 422, 451, 466, 488, 491, 517, 520, 561, 598, 653, 665, 732, 790, 931, 1005, 1012, 1048, 1053, 1130, 1152, 1181, 1202, 1273], "highest_polar_longitudinal_frequency_cm-1": 1426}, "ground_state": {"method": "r²SCAN+U", "program": "dft", "energy_above_hull_meV_per_atom": 0, "magnetic_order": "ferromagnetic", "kind_of_order_is_decided_in_this_method": false}, "notes_on_the_results": {"notes": ["The static permittivity is too unsure to count as a result. A vibration at Γ is imaginary, at 386i cm⁻¹, so in r²SCAN+U the crystal would distort, unless zero-point motion or heat holds it. The ions' response holds only at a minimum. Moving the atoms along the vibration at 386i cm⁻¹ would lower the space group to Cc. From the electrons and the real vibrations alone, the static permittivity would be 9.24 along b, and from 6.98 to 12.7 in the plane of a and c, with a mean of 9.63. That leaves out a polar vibration that came out imaginary or at zero, so a real crystal's value may be far higher for a field along that vibration's dipole.", "The lowest optical vibration's kinetic energy is 51% H, 28% P and 15% O, and the highest one's 96% H.", "By site, the lowest vibration's kinetic energy is 51% H and 25% P2.", "A proton lies in a short hydrogen bond, which harmonic vibrations describe poorly.", "Where the gap without exact exchange is narrow or closed, as it is here, HSE06's electronic permittivity can be far off.", "The structure's symmetry forbids piezoelectricity.", "For comparison, the crystal was relaxed again and calculated wholly in PBEsol, with a U of 3.9 eV on Mn. Its volume there is 0.7% larger. Its gap on the k-mesh is then 0.85 eV. That gives a mean electronic permittivity of 3.00 and no firm static one, with the lowest vibration at 8 cm⁻¹. That relaxation, and any run in PBEsol with phonons or Berry phases, count in this record's times, but not in its values.", "The remaining notes are on the crystal's structure and ground state.", "The magnetic order is undecided, since the lowest states are too close to rank with confidence."]}, "run_times": {"this_property": ["r²SCAN+U finite-difference Γ-point phonons with their ground state (32 atoms, 48 k-points, spin-polarised): 21 min on 16 vCPUs (Intel Xeon).", "r²SCAN+U single point with Berry-phase polarisation, 51 runs (32 atoms, 100 k-points, spin-polarised): 17 s to 2.6 min each on 16 vCPUs, summing to 69 min.", "HSE06 single point (32 atoms, 18 k-points, spin-polarised): 7.5 min on 16 vCPUs (Intel Xeon).", "HSE06 DFPT permittivity and Born charges with their ground state (32 atoms, 18 k-points, further k-points of its own for the field's response, spin-polarised): 13 min on 32 vCPUs (Intel Xeon).", "PBEsol+U single point, 2 runs (32 atoms, 24 k-points, spin-polarised): 31 to 38 s each on 4 vCPUs (Intel Xeon).", "PBEsol+U single point, 2 runs (32 atoms, spin-polarised): 22 s (84 k-points) and 32 s (128 k-points) on 16 vCPUs (Intel Xeon).", "PBEsol+U search for the lowest filling of the orbitals (32 atoms, 9 k-points, spin-polarised, light settings): 24 s on 4 vCPUs (Intel Xeon).", "PBEsol+U relaxation (32 atoms, 48 k-points, spin-polarised, 8 steps): 50 s on 16 vCPUs (Intel Xeon).", "PBEsol+U single point with band energies, 3 runs (32 atoms, 84 k-points, spin-polarised): from 20 s (bands at 24 k-points) to 71 s (bands at 107 k-points) on 16 vCPUs (Intel Xeon), summing to 1.9 min.", "PBEsol+U DFPT Γ-point phonons, permittivity and Born charges with their ground state (32 atoms, 48 k-points, further k-points of its own for the field's response, spin-polarised): 6.4 min on 16 vCPUs (Intel Xeon).", "Together these used 36 vCPU-hours."]}}